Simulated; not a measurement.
{"formula": "BaWO4", "space_group": "I4_1/amd", "property": "spin–orbit splittings at the band edges", "method": {"name": "r²SCAN with spin–orbit coupling", "program": "our DFT code", "known_error": "In our tests on 11 semiconductors with no atom heavier than tellurium, r²SCAN's split-off energies were typically 5% under the measured ones (in Carrier and Wei, arXiv:cond-mat/0403409), while its gaps are usually too narrow, and its spin splittings have had only one test against measurement (Sakano et al., arXiv:1205.3005)."}, "notes": ["The bands, and so the gap, were made self-consistent with spin–orbit coupling, with no atom moved.", "The crystal has an inversion, which with time reversal keeps every level twofold, so no band's spins are split.", "Coordinates of k are in the reciprocal axes of the conventional cell.", "The remaining notes are on the crystal's structure and ground state.", "In a wide-gap oxide of Ti, V, Nb, Ta, Mo or W, the gap in r²SCAN is typically 0 to 15% below the measured edge of absorption, by our tests."], "structure": {"origin_choice": 2, "cell": {"a": 8.028, "c": 7.179}, "sites": [["Ba", "4a", 0, 0.75, 0.125], ["W", "4b", 0, 0.25, 0.375], ["O", "16h", 0, 0.0748, 0.2231]], "relaxed_in": "r²SCAN", "starting_structure": "a calculated one from the Materials Project"}, "values": {"r²SCAN_gap_without_the_coupling_eV": 5.02, "r²SCAN_gap_with_the_coupling_eV": 5.01, "valence_top_at": "zone-boundary point k = (0.5, 0, 0.5)", "conduction_bottom_at": "Γ", "valence_spin_splitting_meV": 0, "valence_spin_splitting_coefficient_α_eV_Å": 0, "conduction_spin_splitting_meV": 0, "conduction_spin_splitting_coefficient_α_eV_Å": 0}, "ground_state": {"method": "r²SCAN", "program": "our DFT code", "energy_above_hull_meV_per_atom": 42, "magnetic_order": "none"}, "repeats": [{"of": "a study of the band edges with spin–orbit coupling", "report": ["VASP calculated the crystal again in r²SCAN with spin–orbit coupling, self-consistently and with no atom moved. VASP's levels were taken at the k-points of our DFT code's edges. The bands without the coupling are our DFT code's.", "Band gap with the coupling: 4.99 eV, indirect, from the zone-boundary point k = (0.5, 0, 0.5) to Γ. At the conduction edge's k-point the direct gap is only 27 meV wider. Here k is in the reciprocal axes of the conventional cell.", "Without the coupling, neither edge is a threefold level that lies clear of the other bands, so no split-off energy is given.", "The crystal has an inversion, which with time reversal keeps every level twofold, so no band's spins are split."]}], "notes_on_the_results": {"notes": ["Without the coupling, neither edge is a threefold level that lies clear of the other bands, so no split-off energy is given.", "The remaining notes are on the crystal's structure and ground state.", "The crystal lies 42 meV per atom above another structure of this formula, one from the Materials Project in space group I4_1/a."]}, "run_times": {"this_property": ["Our DFT code, r²SCAN+SOC single point with band energies (12 atoms, 45 k-points, with a search for the band edges over many further k-points): 15 s on 16 vCPUs (AMD EPYC)."]}}